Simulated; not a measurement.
{"property": "core-level binding energies and their shifts (XPS)", "surface": "hydroxylated monoclinic ZrO₂(-111), with 4.5 bridging OH per nm²", "species": "AcOH (acetic acid), after a reaction on the surface. It is split into C2H3O2 (bonded to the surface's Zr) and H (bonded to the surface's O). Within the adsorbate 1 O–H bond opened. Within the slab 1 Zr–O bond opened.", "structure_from": "r²SCAN+rVV10 in our DFT code relaxed it, after a search with a learned potential. That search was for the whole adsorbate and met this product on the way, so other products may lie lower, and the barrier to it wasn't calculated. In that functional it lies at -1.77 eV from the clean slab and the free adsorbate.", "series": ["Core levels of the products of the adsorption of the carboxylic acids, RCOOH, on hydroxylated monoclinic ZrO₂(-111), with 4.5 bridging OH per nm², changing the group R", "Core levels of the products of the adsorption of AcOH on hydroxylated crystalline oxides, changing the oxide", "Core levels of the products of the adsorption of AcOH on monoclinic ZrO₂(-111), changing how the surface is ended"], "slab": "The slab was cut from the bulk crystal, with 3 trilayers, of which the lowest is held. Water was split on it, at places that were sought with the learned potential PET-MAD and ranked in r²SCAN+rVV10. Its back has the same ending, which is held too. Here its cell has 16 H, 80 O, 36 Zr and 2 C in all, on 1.33 nm², which makes 0.75 of the added species per nm². Every OH bridges two Zr, whereas half of those on the like face of HfO₂ are terminal, so the two differ in their sites as well as their cation.", "definition": "A binding energy is the energy that takes one electron out of that atom's core shell, with the other electrons relaxed and the nuclei held, as in the main line of an X-ray photoelectron spectrum (XPS). It counts from the clean face's vacuum level, with the substrate's own lines held where they are on the clean face, as spectra are aligned in practice. A measured spectrum counts from the sample's Fermi level, and so lies several eV lower, so it's the distances between the lines here, the substrate's included, that compare with one. A shift is this line less the other, so that a positive one is a higher binding energy. Its initial-state part is the change in the depth of the shell's Kohn–Sham level without a hole, and its final-state part is the rest, which is negative where the hole is better screened. Satellites, multiplets and vibrations are left out.", "method": "Plane-wave PAW DFT in VASP 6.6.1, in r²SCAN, HSE06 and PBEsol, all on that one structure, with a cutoff of 450 eV, real-space projectors, Gaussian smearing of 0.05 eV, the Γ point, and the Coulomb kernel cut off across the vacuum. The PAW files are H, O, Zr_sv and C. Each energy is the difference of two self-consistent total energies, with and without the hole (ΔSCF). The hole is spherical and has no spin, and the rest of the core is frozen. The runs have no spin. The electron leaves the slab. Our own classical correction turns the thin slab, with a hole in every cell, into a thick solid with one hole. It treats the hole as a charge in a layered dielectric (after Komsa and Pasquarello, Phys. Rev. Lett. 110, 095505, 2013), whose permittivity is the slab's own answer to a field in r²SCAN. With a hole the bands' fillings are held, with few or no empty bands, so VASP's warnings of too few bands and of their order are expected. The energy is minimised until a step gains under 3 meV, or for at most 16 steps (twice, if those still gain over 30), in PBEsol from the ground state's orbitals, and then in each other functional from the last one's. That aims at the state which grows out of the ground state, though where the hole pulls an empty level down, electrons can drift into it. Charges are Bader's, from critic2, and count the hole's own. They're only a rough guide to a shift, since a hole makes its atom's basin swell, and the border between two atoms of one element moves easily. So a species' gain of Bader electrons overstates what the hole draws from the slab, most of all where its atom is bonded to the surface. A bond here is a distance within about 0.4 Å of the sum of two covalent radii.", "scale": "The calculation gives only differences, so each functional is made to match one measured line of each element, which no shift depends on: O 1s at 539.9 eV in H2O gas (as given by Ozaki et al., 2016); C 1s at 290.84 eV in CH4 gas (as given by Wang and Chong, 2025); Zr 3d5/2 at 178.8 eV from the Fermi level in zirconium (as given by the X-Ray Data Booklet), with HSE06 made to match r²SCAN on ZrCl4 gas instead. ", "known_errors": "Our lab check was on OH, water and small molecules on oxides, half of them on TiO₂. r²SCAN missed 14 measured shifts between two lines of one element in one sample by 0.30 eV on average, or 11% of their mean size (HSE06 by 0.31 eV and PBEsol by 0.29 eV), and by 1.1 at most, and had the right sign in 14 of the 14 of 0.2 eV or more. It missed 4 distances between lines of unlike elements by 0.34 eV on average, or 0.16% (HSE06 by 0.26 eV and PBEsol by 0.53 eV), and by 0.5 at most. That met our own marks. It had no case like this one, with such a species on this sort of substrate, so these values' errors may be larger. A transition metal's own line in a compound is less sure: r²SCAN missed 6 measured shifts of Ti, Cr, Fe and Co between gases by 0.45 eV on average, or 18% (HSE06 by 0.30 eV). The scale of Zr is set in a metallic crystal, and carries over to other materials less well. On such scales r²SCAN's binding energies of gases were off from measurements by -0.1 to +0.1 eV for Sn, -1.2 to -0.3 eV for Ti, -1.1 to -0.3 eV for Cr, +0.3 to +0.4 eV for Fe and +0.2 to +0.9 eV for Co (at most 0.3%), and no other element was tested. A distance between such a line and another element's has that error too, and shifts between like compounds should be surer. On the molecules by which we chose the PAW files, r²SCAN's shifts differed on average from those of all-electron PySCF, whose whole core relaxes, by 0.03 eV for O (2%; 8 molecules; 0.05 eV in the final-state part alone), 0.05 eV for C (1%; 10 molecules; 0.03 eV in the final-state part alone) and 0.05 eV for Zr (2%; 4 molecules; 0.05 eV in the final-state part alone). In tests on a few insulators and semiconductors, a line moved by 0.03 eV on average and 0.16 at most with the holes twice as far apart, at the same coverage (21 holes, in PBEsol); by 0.03 eV on average and 0.10 at most with a thicker slab (9 holes, in PBEsol); by 0.01 eV on average and 0.08 at most with a finer k-mesh (15 holes, in PBEsol); by 0.03 eV on average and 0.13 at most with a cutoff of 600 eV and exact projectors (9 holes, in r²SCAN). Between our thin slabs of one compound, the distance of the substrate's own lines from each other varies by up to about 0.4 eV (0.7 in SrTiO₃). No shift of a surface species from a free molecule was checked against measurements, and such a one also has the error of the face's vacuum level. The lines are for this coverage, and include the field of the species in the other cells. In three PBEsol tests outside metals, a quarter of the coverage moved a line by 0.14 to 0.37 eV, or 14 to 27% of the species' change to the vacuum level. A line also depends on its structure: bonds 0.02 Å shorter moved one molecule's Hf 4f by 0.22 eV.", "substrate": {"about": "Its own lines are of a hole on one atom near the clean slab's middle, which is only 5 Å under its outermost atoms, moved by their initial-state shifts to the mean of that element's atoms there.", "binding_energy_eV": {"Zr 3d5/2": {"r²SCAN": 186.1, "HSE06": 186.12, "PBEsol": 185.78}, "O 1s": {"r²SCAN": 534.66, "HSE06": 534.63, "PBEsol": 534.83}}, "standard_deviation_of_those_atoms'_levels_in_r²SCAN_eV": {"Zr": 0.05, "O": 0.22}, "electronic_permittivity_in_the_slab's_middle_in_r²SCAN": 4.9, "change_of_the_vacuum_level_from_the_clean_face's_in_r²SCAN_eV": 0.0}, "lines": [{"line": "O 1s", "atom": "O1", "which_is": "O in C2H3O2, bonded to C, and to Zr of the surface", "atoms_like_it_with_itself": 1, "bond_lengths_ang": {"C": [1.28], "surface Zr": [2.18]}, "height_over_the_clean_face's_outermost_heavy_atom_ang": 0.5, "binding_energy_eV": {"r²SCAN": 536.42, "HSE06": 536.39, "PBEsol": 536.47}, "shifts": [{"from": "the substrate's own line", "eV": {"r²SCAN": 1.76, "HSE06": 1.76, "PBEsol": 1.65}, "initial-state_part_in_r²SCAN_eV": 0.66, "final-state_part_in_r²SCAN_eV": 1.1}, {"from": "free AcOH's O bonded to C", "eV": {"r²SCAN": -1.77, "HSE06": -1.8, "PBEsol": -1.79}, "initial-state_part_in_r²SCAN_eV": 0.2, "final-state_part_in_r²SCAN_eV": -1.97}], "in_r²SCAN": {"bader_charge_without_and_with_the_hole_e": [-1.29, -0.75], "species'_gain_of_bader_electrons_with_the_hole": 0.21, "correction_for_the_hole's_images_already_included_eV": 2.5}}, {"line": "C 1s", "atom": "C2", "which_is": "C in C2H3O2, bonded to 2 O and C", "atoms_like_it_with_itself": 1, "bond_lengths_ang": {"O": [1.25, 1.28], "C": [1.51]}, "height_over_the_clean_face's_outermost_heavy_atom_ang": 1.1, "doubt": "Its energy was slow to settle, probably as electrons drifted into a level that the hole pulls down. So every functional's value may include some or all of that transfer, and a measured line may be split, or lie higher. ", "binding_energy_eV": {"r²SCAN": 293.46, "HSE06": 293.72, "PBEsol": 293.33}, "shifts": [{"from": "free AcOH's C bonded to 2 O and C", "eV": {"r²SCAN": -1.8, "HSE06": -1.76, "PBEsol": -1.84}, "initial-state_part_in_r²SCAN_eV": 0.06, "final-state_part_in_r²SCAN_eV": -1.86}], "in_r²SCAN": {"bader_charge_without_and_with_the_hole_e": [1.66, 0.47], "species'_gain_of_bader_electrons_with_the_hole": 0.24, "correction_for_the_hole's_images_already_included_eV": 2.54}}, {"line": "O 1s", "atom": "O3", "which_is": "O in C2H3O2, bonded to C", "atoms_like_it_with_itself": 1, "bond_lengths_ang": {"C": [1.25]}, "hydrogen_bonds": ["accepted from O, 1.96 Å from the H", "accepted from O, 1.66 Å from the H"], "height_over_the_clean_face's_outermost_heavy_atom_ang": 1.4, "binding_energy_eV": {"r²SCAN": 536.46, "HSE06": 536.43, "PBEsol": 536.54}, "shifts": [{"from": "the substrate's own line", "eV": {"r²SCAN": 1.8, "HSE06": 1.8, "PBEsol": 1.71}, "initial-state_part_in_r²SCAN_eV": 0.55, "final-state_part_in_r²SCAN_eV": 1.25}, {"from": "free AcOH's O bonded to C", "eV": {"r²SCAN": -1.72, "HSE06": -1.76, "PBEsol": -1.72}, "initial-state_part_in_r²SCAN_eV": 0.09, "final-state_part_in_r²SCAN_eV": -1.81}], "in_r²SCAN": {"bader_charge_without_and_with_the_hole_e": [-1.24, -0.71], "species'_gain_of_bader_electrons_with_the_hole": 0.2, "correction_for_the_hole's_images_already_included_eV": 2.58}}, {"line": "C 1s", "atom": "C4", "which_is": "C in C2H3O2, bonded to 3 H and C", "atoms_like_it_with_itself": 1, "bond_lengths_ang": {"H": [1.09, 1.09, 1.1], "C": [1.51]}, "height_over_the_clean_face's_outermost_heavy_atom_ang": 1.4, "binding_energy_eV": {"r²SCAN": 290.09, "HSE06": 290.14, "PBEsol": 290.03}, "shifts": [{"from": "free AcOH's C bonded to 3 H and C", "eV": {"r²SCAN": -1.48, "HSE06": -1.47, "PBEsol": -1.53}, "initial-state_part_in_r²SCAN_eV": 0.05, "final-state_part_in_r²SCAN_eV": -1.53}], "in_r²SCAN": {"bader_charge_without_and_with_the_hole_e": [-0.1, -1.15], "species'_gain_of_bader_electrons_with_the_hole": 0.15, "correction_for_the_hole's_images_already_included_eV": 2.64}}, {"line": "Zr 3d5/2", "atom": "Zr5", "which_is": "surface Zr bonded to 6 O, and to O of the species", "atoms_like_it_with_itself": 1, "bond_lengths_ang": {"O": [2.09, 2.11, 2.15, 2.18, 2.18, 2.28], "species O": [2.18]}, "height_over_the_clean_face's_outermost_heavy_atom_ang": -1.7, "binding_energy_eV": {"r²SCAN": 186.24, "HSE06": 186.28, "PBEsol": 185.92}, "shifts": [{"from": "the substrate's own line", "eV": {"r²SCAN": 0.14, "HSE06": 0.16, "PBEsol": 0.14}, "initial-state_part_in_r²SCAN_eV": 0.07, "final-state_part_in_r²SCAN_eV": 0.07}], "in_r²SCAN": {"bader_charge_without_and_with_the_hole_e": [2.66, 2.71], "correction_for_the_hole's_images_already_included_eV": 2.22}}, {"line": "O 1s", "atom": "O6", "which_is": "surface O bonded to 2 H and Zr", "atoms_like_it_with_itself": 1, "bond_lengths_ang": {"H": [0.97, 1.0], "Zr": [2.27]}, "hydrogen_bonds": ["donated to O, 1.66 Å from the H"], "height_over_the_clean_face's_outermost_heavy_atom_ang": 0.9, "binding_energy_eV": {"r²SCAN": 537.98, "HSE06": 538.0, "PBEsol": 537.9}, "shifts": [{"from": "the substrate's own line", "eV": {"r²SCAN": 3.32, "HSE06": 3.37, "PBEsol": 3.07}, "initial-state_part_in_r²SCAN_eV": 1.4, "final-state_part_in_r²SCAN_eV": 1.92}], "in_r²SCAN": {"bader_charge_without_and_with_the_hole_e": [-1.33, null], "correction_for_the_hole's_images_already_included_eV": 2.52}}], "agreement_of_the_functionals": {"shifts_whose_sign_they_agree_on": 8, "shifts_whose_sign_they_disagree_on": 0, "their_mean_span": "0.09 eV, or 5% of the shifts' mean size"}, "clean_face's_top_atoms'_binding_energies_in_r²SCAN_eV": ["O bonded to H and 2 Zr, 0.0 Å deep: 535.68", "O bonded to H and 2 Zr, 0.3 Å deep: 536.22", "Zr bonded to 7 O, 1.2 Å deep: 186.55", "O bonded to 3 Zr, 1.2 Å deep: 534.07", "Zr bonded to 6 O, 1.7 Å deep: 185.88", "O bonded to 4 Zr, 2.6 Å deep: 534.58", "Zr bonded to 7 O, 2.0 Å deep: 186.24", "O bonded to 3 Zr, 1.8 Å deep: 534.34", "O bonded to 3 Zr, 2.8 Å deep: 534.17"], "structure": {"about": "In Å, with z along the outward normal. The atoms with lines are numbered, and the rest of the species and the slab's nearest atoms follow.", "cell_ang": [[11.97, 0.0, 0.0], [-4.981, 11.115, 0.0], [0.0, 0.0, 23.0]], "atoms": ["O1 0.00 0.00 0.00", "C2 -0.55 0.99 0.61", "O3 0.08 2.01 0.92", "C4 -2.01 0.90 0.96", "Zr5 0.10 -0.26 -2.16", "O6 2.57 1.24 0.45", "H -2.47 -0.01 0.58", "H -2.53 1.79 0.58", "H -2.13 0.94 2.05", "H 2.41 0.30 0.60", "H 1.68 1.67 0.64", "H -0.77 3.55 0.04", "O -1.88 -0.87 -1.90", "O 0.49 -2.23 -2.83", "O -1.02 1.56 -2.11", "O 1.34 1.32 -2.99", "O 2.15 -0.71 -1.54", "Zr 3.13 1.31 -1.74", "O -0.31 -0.29 -4.41", "O -3.43 2.93 -1.72", "O -4.31 -0.52 -1.37", "O 2.04 3.16 -1.41", "O 4.83 0.24 -0.79", "H 5.28 0.77 -0.13", "O -0.89 4.07 -0.77", "Zr -3.04 0.96 -2.15", "H -1.04 -2.76 -0.22", "O 4.57 2.90 -1.68", "Zr 0.81 -2.13 -4.93", "Zr 0.21 3.20 -2.43", "Zr -3.33 -2.46 -1.74", "Zr 2.61 -2.69 -2.12", "Zr 1.01 1.26 -5.22"]}, "run_times": ["the ground state of a slab in VASP, in PBEsol and then r²SCAN and then HSE06, with its answer to a field (134 atoms): 2,968 s on 16 vCPUs (Intel Xeon).", "a core hole of a slab in VASP, in PBEsol and then r²SCAN and then HSE06, 6 runs (134 atoms): 1,262 to 2,389 s each on 16 vCPUs (AMD EPYC, Intel Xeon)."]}